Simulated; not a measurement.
{"formula": "DyAgTe2", "space_group": "P-42_1m", "property": "Pockels effect", "method": {"name": "r²SCAN perturbation theory for χ⁽²⁾, the Raman tensors and the Born charges, and r²SCAN+rVV10 finite displacements for the vibrations at Γ, in a clamped cell at 0 K and at low optical frequency", "program": "Our DFT code, with our own scripts for combining those by Veithen, Gonze and Ghosez's formula", "known_error": "In our tests on three crystals whose gaps in r²SCAN are under 1.5 eV, CdSe's r was 0.9 times the measured one, GaAs's 1.4 times, and CuCl's had the wrong sign."}, "notes": ["r is in Voigt's notation, with x, y and z along a, b and c. Symmetry gives the entries that aren't listed, and all change sign in the inverted crystal.", "Each largest value is over all polarisations of the light and directions of the field. The field's sense, which isn't given, is the one that makes r positive, and its parts' signs follow that.", "A field E changes the refractive index n by −n³rE/2.", "The tests that give the known error had no compound of Dy.", "The values leave out spin–orbit coupling.", "The remaining notes are on the crystal's structure and ground state.", "Dy is calculated as trivalent, with its 4f electrons held in the core, so their moment and levels are left out. Its PAW file is pslibrary's, regenerated with an added f projector that was set by agreement with VASP.", "r²SCAN+rVV10 puts Cu's and Ag's filled d levels too high, so such a compound's gap is typically 0.6 to 1.1 eV too narrow, and can close.", "The ground state's values with spin–orbit coupling are our DFT code's without it, plus the changes that VASP finds in r²SCAN, since our DFT code can't add it with our PAW files that hold 4f electrons in the core."], "caution": "The crystal's structure or ground state is in some doubt; see the notes after the results.", "structure": {"cell": {"a": 7.088, "c": 4.623}, "sites": [["Ag", "2a", 0, 0, 0], ["Dy", "2c", 0, 0.5, 0.1953], ["Te", "4e", 0.203, 0.703, 0.7096]], "relaxed_in": "r²SCAN+rVV10", "starting_structure": "a calculated one from the Materials Project"}, "values": {"largest_r_pm_per_V": 1.18, "largest_n3r_pm_per_V": 36.1, "largest_n3r_over_the_permittivity_along_the_field_pm_per_V": 1.99, "of_the_largest_r": {"light_polarised": "at θ = 46° from z and φ = 45° from x", "field": "at θ = 82° from z and φ = 45° from x", "electrons_part_pm_per_V": 0.14, "ions_part_pm_per_V": 1.04, "clamped_permittivity_along_the_field": 18.2, "vibrations_that_give_most": [{"frequency_cm-1": 40, "part_pm_per_V": 1.42, "kinetic_energy": "42% on Ag, 29% on Dy and 28% on Te"}, {"frequency_cm-1": 145, "part_pm_per_V": -0.59, "kinetic_energy": "66% on Te and 32% on Dy"}, {"frequency_cm-1": 111, "part_pm_per_V": 0.5, "kinetic_energy": "54% on Te and 36% on Ag"}]}, "r_pm_per_V": {"r41": 1.17, "r63": 0.31}, "electrons_parts_pm_per_V": {"r41": 0.13, "r63": 0.12}, "ions_parts_pm_per_V": {"r41": 1.03, "r63": 0.19}, "refractive_indices_for_light_polarised": {"across c": 3.196, "along c": 3.062}}, "ground_state": {"method": "r²SCAN+rVV10", "program": "our DFT code", "energy_above_hull_meV_per_atom": 0, "magnetic_order_without_4f_moments": "none"}, "notes_on_the_results": {"notes": ["The electrons' response keeps r²SCAN's own gap, which is about 1.1 eV on its k-mesh, though a mesh can miss the band edges. The cell is clamped, as above its acoustic resonances, so the part that a piezoelectric strain adds is left out.", "An assumed error of 0.06 eV/Å² in the force constants could change the largest r by about 0.13 pm/V.", "The product n³r is largest for about the same light and field as r.", "The ratio of n³r to the clamped permittivity along the field is largest for about the same light and field as r.", "The remaining notes are on the crystal's structure and ground state.", "Learned potentials relaxed some other structures of this formula and put them higher, and DFT didn't calculate them, so one may still be lower."]}, "run_times": {"this_property": ["Our DFT code, r²SCAN DFPT Raman tensors and χ⁽²⁾ with their ground state (8 atoms, 80 k-points, 640-point k-mesh for the field's response in a reduced basis): 17 min on 16 vCPUs (Intel Xeon).", "Our DFT code, r²SCAN+rVV10 finite-difference Γ-point phonons with their ground state (8 atoms, 90 k-points): 91 s on 16 vCPUs (AMD EPYC).", "Our DFT code, r²SCAN DFPT permittivity and Born charges with their ground state (8 atoms, 90 k-points, 1,400-point k-mesh for the field's response in a reduced basis): 2.6 min on 16 vCPUs (AMD EPYC).", "Together these used 5.7 vCPU-hours."]}}